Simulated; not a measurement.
{"formula": "La2Zn2Ge", "space_group": "C2/m", "property": "Bader charges", "method": {"name": "r²SCAN, with Bader's analysis of the density", "program": "our DFT code", "known_error": "In our tests on over 100 crystals, our DFT code's and VASP's mean charges of an element differed by 0.01 e in the median, and by about 0.3 e at most, in perchlorates, where our DFT code's match a calculation with all the electrons."}, "notes": ["Sites are numbered by element in the order of the structure's list, and are given only where an element's atoms differ by 0.05 e or more.", "A Bader charge is not an oxidation state: in a salt it's usually smaller, and in an alloy it also counts how the atoms share the space.", "Our own script averages the atoms' charges, and gives any maximum of the density on a bond between two like atoms of a non-metal or metalloid to those atoms.", "Electrons between the atoms, as in an electride, count as an atom's unless the density has a maximum there."], "caution": "The crystal's structure or ground state is in some doubt; see the notes after the results.", "values": {"mean_charges_e": {"La": 1.21, "Zn": -0.57, "Ge": -1.29}, "charges_of_unlike_sites_e": {"La1": 1.38, "La2": 1.04, "Zn1": -0.33, "Zn2": -0.8}, "mean_basin_volumes_Å3": {"La": 24.3, "Zn": 21.2, "Ge": 27.9}}, "structure": {"cell": {"a": 11.277, "b": 4.542, "c": 10.187, "beta": 114.27}, "sites": [["La", "4i", 0.0894, 0, 0.3699], ["La", "4i", 0.1728, 0, 0.0447], ["Zn", "4i", 0.398, 0, 0.3685], ["Zn", "4i", 0.4809, 0, 0.8654], ["Ge", "4i", 0.235, 0, 0.707]], "relaxed_in": "r²SCAN", "starting_structure": "a calculated one from the Alexandria database"}, "ground_state": {"method": "r²SCAN", "program": "our DFT code", "energy_above_hull_meV_per_atom": 115, "magnetic_order": "none"}, "notes_on_the_results": {"notes": ["The remaining notes are on the crystal's structure and ground state.", "Started from a learned potential's guess instead, DFT relaxes the crystal into another form, with space group C2/m and 25.27 Å³ per atom, which is 41 meV per atom lower, and which the energy above the hull doesn't count."]}, "run_times": {"this_property": ["Our DFT code, r²SCAN single point with Bader charges (10 atoms, 480 k-points): 29 s on 16 vCPUs (Intel Xeon)."]}}